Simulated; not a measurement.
{"formula": "Ag2Al2GeO6", "space_group": "C2/m", "property": "elastic stiffness", "method": {"name": "r²SCAN, from the stresses under strains of about 1% with the atoms relaxed, at 0 K", "program": "dft", "known_error": "In our tests of r²SCAN on semiconductors and insulators without moments, the bulk modulus was typically 6% from the measured one (167 crystals), and the shear modulus 4%, mostly too high (57)."}, "notes": ["The constants are the independent ones, in Voigt's notation, with x along a and y in the plane of a and b.", "The first three moduli are a polycrystal's, as Hill's means of Reuss's and Voigt's bounds, and they give the sound speeds and the Debye temperature. The hydrostatic bulk modulus is a single crystal's, in the limit of zero pressure. The minimum conductivity is Cahill's estimate of what vibrations alone would carry in the same solid fully disordered, at high temperature, and isn't the crystal's.", "An elastically stable crystal can still have unstable vibrations.", "The remaining notes are on the crystal's structure and ground state.", "r²SCAN puts Cu's and Ag's filled d levels too high, so such a compound's gap is typically 0.8 to 1.5 eV too narrow, and can close."], "caution": "Some of these results are doubtful; see the notes after them.", "structure": {"cell": {"a": 4.938, "b": 8.585, "c": 7.093, "beta": 119.51}, "sites": [["Ag", "4g", 0, 0.3329, 0], ["Al", "4h", 0, 0.3378, 0.5], ["Ge", "2c", 0, 0, 0.5], ["O", "4i", 0.2179, 0, 0.3482], ["O", "8j", 0.2762, 0.1683, 0.6581]], "relaxed_in": "r²SCAN", "starting_structure": "a calculated one from the Alexandria database"}, "values": {"bulk_modulus_GPa": 137, "shear_modulus_GPa": 44.3, "young_modulus_GPa": 120, "poisson_ratio": 0.35, "elastically_stable": true, "elastic_constants_GPa": {"C11": 294, "C12": 84.1, "C13": 34.0, "C22": 289, "C23": 45.8, "C33": 326, "C44": 7.1, "C55": 6.5, "C66": 104, "C15": 0.7, "C25": -2.7, "C35": -6.4, "C46": -1.0}, "density_g_per_cm3": 5.56, "hydrostatic_bulk_modulus_GPa": 136, "bulk_modulus_bounds_GPa": [136, 137], "shear_modulus_bounds_GPa": [15.4, 73.1], "universal_anisotropy_index": 19, "bulk_over_shear_modulus": 3.09, "young_moduli_along_x_y_z_GPa": [268, 260, 311], "linear_compressibilities_along_x_y_z_per_TPa": [2.42, 2.39, 2.55], "longitudinal_sound_speed_km_per_s": 5.93, "transverse_sound_speed_km_per_s": 2.82, "mean_sound_speed_km_per_s": 3.17, "debye_temperature_K": 414, "minimum_lattice_thermal_conductivity_W_per_m_K": 1.2}, "ground_state": {"method": "r²SCAN", "program": "dft", "energy_above_hull_meV_per_atom": 50, "magnetic_order": "none"}, "notes_on_the_results": {"notes": ["The crystal is so anisotropic that its polycrystal's shear modulus, and what follows from that, is only a rough guide.", "The remaining notes are on the crystal's structure and ground state.", "The crystal's relaxation moved far from the starting structure."]}, "run_times": {"this_property": ["r²SCAN relaxation in a fixed cell for the elastic constants, 9 runs (11 atoms, 144 k-points): from 7 s (1 step) to 14 s (4 steps) on 16 vCPUs (AMD EPYC), summing to 1.7 min."]}}